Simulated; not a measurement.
{"formula": "TeO2", "space_group": "Pbca", "property": "point defect", "of": {"defect": "Nb on Te's site"}, "method": {"name": "r²SCAN+rVV10 supercell at one k-point, searched from several starting structures in PBEsol, relaxed in VASP, given its energies by single points in our DFT code, corrected for its size, and set against HSE06's band edges", "program": "VASP 6.6.1 for the supercells' structures, with our DFT code for their energies, our DFT code for the band edges and the permittivity, and pydefect 0.10.1 for the correction", "known_error": "Twenty donors' levels were 0.15 eV from measured ones on average, but the seven deeper than 0.1 eV were 0.4 off and the worst 1.4; formation energies were 0.5 eV off for Schottky and Frenkel pairs, nearly all in halides, and a like calculation of neutral oxygen vacancies was 0.8 eV off. All those tests but the oxygen vacancies' had VASP's energies for the supercells, and not our DFT code's. The cells weren't relaxed again in our DFT code, which would usually change the energies only slightly. A capture's relaxation and emission peak are more sensitive to that."}, "notes": ["Charges from +1 to −1 were calculated, in a supercell of 96 atoms whose images lie 11.2 Å apart. There, at one mean-value k-point, away from Γ, VASP relaxed eleven defect structures with PBEsol, and then, with r²SCAN+rVV10, the best at each charge that the defect held. A relaxation stops, often at its first step in the second functional, once it is predicted to gain under 4 meV more in the first or 8 meV in the second, and that gain is counted. One that runs out of steps may have up to 50 meV left. The size correction (after Kumagai and Oba) uses a static permittivity of 8 to 23 by axis.", "Where Nb has a partly filled d or f shell, its levels are less sure, since r²SCAN misplaces such a shell.", "The remaining notes are on the crystal's structure and ground state.", "A real form can lie above another if it is made at high pressure or temperature. DFT can also misrank two forms, as r²SCAN puts rutile above anatase, and hcp Co above bcc.", "The gap in r²SCAN+rVV10 is typically 20 to 30% too narrow, by our tests."], "caution": "Some of these results are doubtful; see the notes after them.", "values": {"host_band_gap_eV": 3.29, "stable_charges": [1, -1], "further_charges_may_be_stable": true, "transition_levels": [{"charges": "+1/-1", "above_valence_band_eV": 2.29, "below_conduction_band_eV": 1.01}], "formation_energy_with_fermi_level_at_valence_band_top_eV": {"+1": -0.37, "0": 1.98, "-1": 4.2}, "formation_energy_with_fermi_level_in_mid_gap_eV": 1.27, "growth_for_these_energies": {"favours_the_defect": "most", "chemical_potentials_from_elements_at_0_K_eV": {"Nb": -6.08, "Te": 0.0}, "in_equilibrium_with": ["elemental Te", "solid Nb₂O₅ from the Materials Project"]}, "capture_of_a_carrier": {"charge_before": -1, "captures": "hole", "zero_phonon_line_eV": 2.22, "relaxation_energy_eV": 0.78, "mean_phonon_energy_meV": 52, "huang_rhys_factor": 15.0, "classical_barrier_to_nonradiative_capture_eV": 0.66, "emission_peak_if_radiative_eV": 1.44, "emission_width_at_300_K_eV": 0.54}}, "structure": {"cell": {"a": 5.359, "b": 5.61, "c": 12.159}, "sites": [["Te", "8c", 0.0205, 0.123, 0.1177], ["O", "8c", 0.139, 0.1697, 0.9715], ["O", "8c", 0.2137, 0.0808, 0.6666]], "relaxed_in": "r²SCAN+rVV10", "starting_structure": "a measured one from the Crystallography Open Database"}, "ground_state": {"method": "r²SCAN+rVV10", "program": "our DFT code", "energy_above_hull_meV_per_atom": 7, "magnetic_order": "none"}, "notes_on_the_results": {"notes": ["Aligned by the mean electrostatic potential, HSE06's valence-band top lies 0.47 eV below r²SCAN+rVV10's, and its conduction-band bottom 0.28 eV above r²SCAN+rVV10's, whose gap is 2.55 eV with the supercell's settings. These values leave out spin–orbit coupling, which narrows the ground state's gap by 0.07 eV. Unless it is said below, a deep level stays put while those edges move, so its depth changes by that edge's shift.", "The formation energies and levels are from single points in our DFT code with r²SCAN+rVV10, at the same k-point, on the structures that VASP relaxed: the perfect cell's and the defect's at charges of +1, 0 and −1. The elements' energies are our DFT code's too, as the chemical potentials are. The structures, the spins, the orbitals that decide which states count and the relaxation that follows a capture are VASP's. So are r²SCAN's own gap and band edges above.", "The level (+1/−1) takes more than one electron at once, but there the charge 0 lies 0.06 eV higher, so near that a negative U isn't shown.", "At a charge of +1, it has 5 O at 1.81 to 2.17 Å, where Te had 4 O at 1.91 to 2.15 Å, and lies 0.3 Å off the site. At a charge of −1, it has 5 O at 1.89 to 2.11 Å, where Te had 4 O at 1.91 to 2.15 Å, and lies 0.4 Å off the site, and one O atom has moved 1.4 Å off its site.", "At a charge of −1 the defect can capture a hole from the valence-band top, which frees 2.22 eV. The atoms then move, by 4.2 amu^½ Å in mass-weighted distance, and give 0.78 eV to phonons, so the emission peaks at 1.44 eV. Of that relaxation, 0.23 eV is the correction for the cell's size, mostly for the ions' polarisation beyond it. The motion and its forces are only those within the cell. By the forces that set off that motion, the phonons' mean energy is 52 meV, and so the Huang–Rhys factor is 15. That makes the band 0.48 eV wide at half its height in the cold, and 0.54 eV at 300 K. The two states' parabolas cross 0.66 eV up, which is the classical barrier to capture without light. Any error in HSE06's gap passes into these energies. This capture is at the level (0/−1), 2.22 eV above the valence-band top and 1.07 eV below the conduction-band bottom. That isn't among the levels above, since the state at a charge of 0 misses being stable by 0.06 eV where it comes nearest. In that state, with one unpaired electron and 61% of the atoms' spin on one Te, it has 5 O at 1.85 to 2.14 Å, where Te had 4 O at 1.91 to 2.15 Å, and lies 0.3 Å off the site, and one O atom has moved 1.0 Å towards the defect's site. Stiff modes rule the phonons' mean energy, so the Huang–Rhys factor is a lower bound. In our tests in GaN, this method's emission peaks were 0.15 to 0.9 eV too low.", "O₂ is taken as no richer than at 1000 K and 1 bar, and all else is at 0 K. With the Fermi level less than 0.37 eV above the valence-band top its energy is below zero, so it would form until it had pushed the Fermi level back.", "Only the nearest neighbours are listed, so longer bonds may be left out. HSE06 often makes so wide a gap too narrow, by a few tenths of an eV or, in the widest, by over 2 eV, so levels may lie further from one edge or both than is given, and one just inside the true gap may be missed. The edges' error also passes into the formation energies of charged states, and of those with a shallow or localised carrier.", "The remaining notes are on the crystal's structure and ground state.", "The crystal lies 7 meV per atom above another structure of this formula, a measured one (COD 1530871) in space group P4_32_12, whose strongest bonds, judged by their lengths, form a three-dimensional network."]}, "run_times": {"this_property": ["Our DFT code, r²SCAN single point, 2 runs (24 atoms): 9 s (24 k-points) and 24 s (100 k-points) on 4 vCPUs (AMD EPYC).", "Our DFT code, r²SCAN single point with band energies (24 atoms, 24 k-points, bands at 70 k-points): 13 s on 16 vCPUs (AMD EPYC).", "Our DFT code, r²SCAN single point with band energies, 2 runs (24 atoms): 12 s (24 k-points, bands at 12 k-points) and 24 s (64 k-points, bands at 4 k-points) on 4 vCPUs (AMD EPYC).", "Our DFT code, HSE06 single point with band energies (24 atoms, 24 k-points, bands at 1 k-point): 91 s on 16 vCPUs (AMD EPYC).", "Our DFT code, r²SCAN DFPT Γ-point phonons, permittivity and Born charges with their ground state (24 atoms, 48 k-points, further k-points of its own for the field's response): 84 s on 16 vCPUs (AMD EPYC).", "pydefect, finite-size charge corrections, 11 runs: 2 to 4 s each on 4 vCPUs (AMD EPYC), summing to 36 s.", "Our DFT code, r²SCAN+rVV10 single point, 4 runs (96 atoms, 1 k-point): from 27 s to 5.2 min (spin-polarised) on 4 vCPUs (Intel Xeon), summing to 8.0 min.", "Our DFT code, r²SCAN+rVV10 single point with band energies (24 atoms, 64 k-points, bands at 4 k-points): 16 s on 4 vCPUs (Intel Xeon).", "Its runs, timed or not, include those on the perfect crystal, and any on an element, but not those behind its hull of competing phases."]}}